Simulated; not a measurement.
{"formula": "Ag2UBr6", "space_group": "R-3", "property": "band gap", "method": {"name": "HSE06, without phonons or spin–orbit coupling", "program": "dft", "known_error": "We have no test on such magnets, and in our tests on four magnetic dioxides of actinides HSE06 missed the measured gap by 0.3 eV on average."}, "notes": ["The least direct gap is taken within one spin.", "HSE06's band edges were sought on its k-mesh, at points where the ground state's bands lie at or near their edges, and where its own levels pointed to a narrower gap. So a place that symmetry doesn't fix is usually taken from those bands, and is only rough.", "Spin–orbit coupling, which is left out, splits a partly filled f shell, and may change this gap markedly.", "Coordinates of k are in the reciprocal axes of the conventional cell.", "The remaining notes are on the crystal's structure and ground state.", "The ground state's moments on uranium are the spins alone, without the orbital moments that spin–orbit coupling brings. The real moments on uranium, and their order, may be quite different, or they may vanish.", "r²SCAN+U can choose the wrong magnetic order, or give one to a crystal that really has none."], "caution": "The crystal's structure or ground state is in some doubt; see the notes after the results.", "values": {"band_gap_eV": 2.79, "gap_type": "indirect, but nearly direct", "valence_top_at": "near k = (0.29, 0.35, 0.33)", "conduction_bottom_at": "zone-boundary point k = (0.5, 0, 0.5)", "least_direct_gap_eV": 2.82, "least_direct_gap_at": "near k = (0.61, −0.34, 0.43)", "band_gap_with_spin_orbit_eV": null, "sizes_of_the_largest_moments_within_atomic_spheres_μB": {"U": 1.95}}, "structure": {"cell": {"a": 7.057, "c": 19.831}, "sites": [["Ag", "6c", 0, 0, 0.1829], ["U", "3a", 0, 0, 0], ["Br", "18f", 0.0145, 0.3254, 0.0843]], "relaxed_in": "r²SCAN+U (U = 1 eV on uranium)", "starting_structure": "a calculated one from the Alexandria database"}, "ground_state": {"method": "r²SCAN+U", "program": "dft", "energy_above_hull_meV_per_atom": 2, "band_gap_eV": 1.49, "band_gap_with_spin_orbit_eV": 1.28, "magnetic_order": "ferromagnetic", "kind_of_order_is_decided_in_this_method": false}, "notes_on_the_results": {"notes": ["Both edges belong to the majority spin.", "HSE06 with spin–orbit coupling isn't set up here for magnets. The change that the coupling makes in r²SCAN+U would leave a gap of 2.59 eV, but what it does to this partly filled shell there needn't hold in HSE06.", "The remaining notes are on the crystal's structure and ground state.", "The magnetic order is undecided, since the lowest states are too close to rank with confidence. The spins lie 7.1 Å or more apart and hardly couple, so they would be paramagnetic at all but the lowest temperatures.", "The gap depends on the order: in r²SCAN+U and on the same k-points, another state, with opposed spins and no net moment, has a gap that is 0.05 eV wider."]}, "run_times": {"this_property": ["HSE06 single point with band energies, 2 runs (9 atoms, 3×3×3 k-mesh, bands at 6 k-points, spin-polarised): 2.4 to 3.6 min each on 16 vCPUs (Intel Xeon).", "PBEsol+U single point, 2 runs (9 atoms, 2×2×2 k-mesh, spin-polarised): 10 to 15 s each on 4 vCPUs (Intel Xeon).", "PBEsol+U search for the lowest filling of the orbitals (9 atoms, 2×2×2 k-mesh, spin-polarised, light settings): 35 s on 4 vCPUs (Intel Xeon).", "Together these used 99 vCPU-minutes."]}}